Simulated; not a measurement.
{"formula": "Fr3TiF6", "space_group": "Immm", "property": "relaxed structure and formation energy", "method": {"name": "r²SCAN+U (U = 1.4 eV on Ti)", "program": "dft", "known_error": "On oxides and halides with a U in our tests, it missed measured formation enthalpies by 0.03 eV per atom and volumes by 1% on average."}, "notes": ["A learned potential took the relaxation's first steps, and DFT finished it. No distortion of lower symmetry was looked for, except any that an order of spins or orbitals brings, so the crystal may be unstable against one.", "The values with spin–orbit coupling rest on a further run, with no atom moved and the spins started along c. All the others leave it out.", "The hull is built from a list of measured and predicted phases of these elements, in the same method. Most of those were relaxed by a learned potential and then loosely by DFT, which in a few left the potential's cell as it was.", "The energies of the metals with a U, and of O₂, F₂ and Cl₂, each have a shift that is fitted to measured formation enthalpies.", "In our tests on fluorides of Cr and Co, the method favoured the metal's higher valence by about 0.2 eV per metal atom, which bears on the energy above the hull.", "A label such as Fr1 counts that element's sites, in the structure's order.", "The formation energy is relative to bcc Fr (a calculated form, as the solid has never been made), Ti's fitted energy and F₂'s fitted energy.", "Nearly all the compounds of Fr from which the hull is built are copies of like elements' compounds, so a missing competing phase is likelier than usual.", "Francium has no stable isotope, so this crystal is radioactive.", "In our tests on five chlorides and bromides, the gap in r²SCAN with a U was up to 1.5 eV too narrow. We have tested no fluoride, whose gap may be several eV too narrow.", "r²SCAN+U can choose the wrong magnetic order, or give one to a crystal that really has none.", "A U can give moments to a compound with one d electron that really has none, as it does the metal SrVO₃, and VO₂, whose ions really pair.", "With a U, an order of the d orbitals can distort a crystal far more than it really does."], "caution": "Some of these results are doubtful; see the notes after them.", "structure": {"cell": {"a": 6.756, "b": 6.947, "c": 9.762}, "sites": [["Fr", "2a", 0, 0, 0], ["Fr", "4j", 0.5, 0, 0.2534], ["Ti", "2c", 0.5, 0.5, 0], ["F", "4i", 0, 0, 0.2942], ["F", "8n", 0.298, 0.2954, 0]], "relaxed_in": "r²SCAN+U (U = 1.4 eV on Ti)", "before_relaxation": {"source": "a guess, made by putting other elements into another crystal's structure, with its cell estimated from like compounds, by learned potentials and a fit to DFT's volumes", "space_group": "Fm-3m", "cell": {"a": 9.72}, "sites": [["Fr", "4a", 0, 0, 0], ["Fr", "8c", 0.25, 0.25, 0.25], ["Ti", "4b", 0.5, 0.5, 0.5], ["F", "24e", 0.2937, 0, 0]]}}, "values": {"formation_energy_eV_per_atom": -3.268, "energy_above_hull_meV_per_atom": 0, "band_gap_eV": 1.84, "gap_is_direct": false, "least_direct_gap_eV": 1.89, "density_g_per_cm3": 6.02, "volume_Å3_per_atom": 22.91, "magnetic_order": "ferromagnetic", "kind_of_order_is_decided_in_this_method": false, "net_moment_μB_per_formula_unit": 1.0, "formation_energy_with_spin_orbit_eV_per_atom": -3.269, "band_gap_with_spin_orbit_eV": 1.85, "dimensions_of_bonding": 3, "is_polar": false, "nearest_neighbours_Å": {"Ti–F": 1.97, "Fr–F": 2.87}, "neighbours": {"Fr1": "6 F at 2.87 Å [FrF₆ octahedron]", "Fr2": "12 F at 3.40 to 3.50 Å [distorted FrF₁₂ cuboctahedron]", "Ti": "6 F (4 at 1.97 and 2 at 2.01 Å) [TiF₆ octahedron]", "F1": "1 Ti at 2.01 Å and 5 Fr (1 at 2.87, 2 at 3.40 and 2 at 3.50 Å)", "F2": "1 Ti at 1.97 Å and 5 Fr (1 at 2.87, 2 at 3.45 and 2 at 3.49 Å)"}, "lowest_mixture_of_other_formulas": [{"formula": "Fr2TiF5", "space_group": "Pmmm", "share_of_atoms": 0.8, "formation_energy_eV_per_atom": -3.377, "structure_is_by_analogy": true}, {"formula": "FrF", "space_group": "Fm-3m", "share_of_atoms": 0.2, "formation_energy_eV_per_atom": -2.771, "structure_is_by_analogy": true}], "energy_above_that_mixture_meV_per_atom": -12}, "notes_on_the_results": {"notes": ["The lowest orders that were compared lie within 1 meV per magnetic atom of each other, so in this method the crystal would order only below about 10 K, if at all, unless other pairs of spins couple more strongly.", "The crystal's relaxation began in space group Fm-3m with 10 atoms in the primitive cell, and didn't keep that symmetry.", "No other structure of this formula was found to lie lower.", "The magnetic order is undecided, since the lowest states are too close to rank with confidence.", "Occupations of the d shells' natural orbitals, out of 1 for each spin, with U = 1.4 eV on Ti: Ti, majority 0.99, 0.19, 0.18, 0.10 × 2 and minority 0.18, 0.17, 0.09 × 2, 0.07.", "The electrons with a U may settle in several states, and this is the lowest that a search found in this cell. The orbitals with a U have less symmetry than the starting structure, and the atoms were free to follow.", "The band gap is indirect, from the zone-boundary point k = (0, 0, 1) to Γ. Both edges of the gap belong to the majority spin. The least direct gap within one spin lies at Γ. Here k is in the reciprocal axes of the conventional cell."]}, "run_times": {"relaxation_and_ground_state": ["The learned potential PET-MAD, first guess at the structure, which DFT may not use (10 atoms): 7 s on 4 vCPUs (AMD EPYC).", "r²SCAN+U single point, 14 runs: from 11 s (10 atoms, 3×3×3 k-mesh, spin-polarised, light settings) to 56 s (20 atoms, 16 k-points, spin-polarised, light settings) on 4 vCPUs (Intel Xeon), summing to 7.1 min.", "r²SCAN+U single point (20 atoms, 108 k-points, spin-polarised): 60 s on 16 vCPUs (Intel Xeon).", "r²SCAN+U search for the lowest filling of the orbitals, 3 runs (10 atoms, 16 k-points, spin-polarised, light settings): 19 s to 2.9 min each on 4 vCPUs (Intel Xeon), summing to 4.5 min.", "r²SCAN+U relaxation (10 atoms, 4×4×4 k-mesh, spin-polarised, 7 steps): 3.1 min on 4 vCPUs (Intel Xeon).", "r²SCAN+U relaxation, 4 runs (10 atoms, spin-polarised): from 29 s (192 k-points, 2 steps) to 84 s (48 k-points, 20 steps) on 16 vCPUs (Intel Xeon), summing to 3.3 min.", "r²SCAN+U single point with band energies, 2 runs (10 atoms, 6×6×6 k-mesh, spin-polarised): 20 s (bands at 8 k-points) and 30 s (bands at 52 k-points) on 16 vCPUs (Intel Xeon).", "r²SCAN+U single point with band energies (10 atoms, 3×3×3 k-mesh, bands at 12 k-points, spin-polarised): 37 s on 4 vCPUs (Intel Xeon).", "r²SCAN+U+SOC single point with band energies (10 atoms, 3×3×3 k-mesh, bands at 12 k-points): 34 s on 16 vCPUs (Intel Xeon).", "Together these used 2.5 vCPU-hours."]}}